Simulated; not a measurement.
{"formula": "CeGa", "space_group": "Cmcm", "property": "a calculation that gave no result", "of": {"calculation": "magnetocrystalline anisotropy", "settings": {"functional": "r2SCAN", "self-consistent": false}}, "method": {"name": "magnetocrystalline anisotropy, for the crystal as relaxed in r²SCAN", "program": "dft"}, "notes": ["The remaining notes are on the crystal's structure and ground state.", "r²SCAN leaves the 4f electron of trivalent Ce at the Fermi level, which can make an insulator a metal. A partly filled 4f shell has several states in r²SCAN, and a calculation can end in one that is up to 0.1 eV per atom above the lowest.", "r²SCAN can give a metal moments that are too large, or that the real one lacks, and can choose the wrong order."], "caution": "The crystal's structure or ground state is in some doubt; see the notes after the results.", "structure": {"cell": {"a": 4.478, "b": 11.274, "c": 4.176}, "sites": [["Ce", "4c", 0, 0.1423, 0.25], ["Ga", "4c", 0, 0.4319, 0.25]], "relaxed_in": "r²SCAN", "starting_structure": "a calculated one from the Materials Project"}, "ground_state": {"method": "r²SCAN", "program": "dft", "energy_above_hull_meV_per_atom": 0, "magnetic_order": "ferromagnetic", "kind_of_order_is_decided_in_this_method": false}, "notes_on_the_results": {"notes": ["The anisotropy is not settled, since the spins' response to spin–orbit coupling could not be solved.", "The remaining notes are on the crystal's structure and ground state.", "Learned potentials relaxed some other structures of this formula and put them higher, and DFT didn't calculate them, so one may still be lower.", "The magnetic order is undecided, since the lowest states are too close to rank with confidence."]}, "run_times": {"this_calculation": ["r²SCAN single point with force-theorem magnetic anisotropy, stopped by an error (4 atoms, 540 k-points, spin-polarised): 33 s on 16 vCPUs (AMD EPYC)."]}}